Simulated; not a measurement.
{"formula": "ScF3", "space_group": "Pm-3m", "property": "relaxed structure and ground state", "method": {"name": "B3LYP", "program": "dft", "in_general": "The crystal is relaxed with density functional theory in a plane-wave PAW code, using B3LYP, a hybrid functional that was fitted to molecules, with a fifth of exact exchange, with spin. DFT starts from a learned potential's guess (PET-MAD or PET-OMat) where that lies near the starting structure, and from the starting structure too where the guess goes far. A few collinear magnetic orders are tried wherever a moment survives, and the relaxation keeps the starting symmetry unless such an order lowers it. All this is at 0 K, for perfectly ordered crystals, without zero-point energy, spin–orbit coupling, a Hubbard U or long-range dispersion forces. Here r²SCAN relaxes each crystal first and searches its magnetic orders. B3LYP then relaxes it again on a coarser k-mesh, and its energy is corrected to the usual mesh by the change that r²SCAN shows between the two. In HSE06, where we tested it, that leaves an error of about 2 meV per atom in an insulator, and up to 20 in a metal. Where both functionals give a crystal no moments and a gap of over 0.15 eV, and r²SCAN shows that the coarser mesh displaces its structure, that is corrected in the same way."}, "values": {"volume_Å3_per_atom": 16.66, "density_g_per_cm3": 2.54, "formation_energy_eV_per_atom": -4.356, "band_gap_eV": 8.8, "least_direct_gap_eV": 9.3, "magnetic_order": "none"}, "structure": {"cell": {"a": 4.054}, "sites": [["Sc", "1a", 0, 0, 0], ["F", "3d", 0.5, 0, 0]], "relaxed_in": "B3LYP", "starting_structure": "a measured one from the Crystallography Open Database", "before_relaxation": {"space_group": "Pm-3m", "cell": {"a": 4.012}, "sites": [["Sc", "1a", 0, 0, 0], ["F", "3d", 0.5, 0, 0]]}}, "measured": ["Measured at 300 K: a = 4.012 Å (Hu et al., Journal of the American Chemical Society, 2014; COD 4127282). The relaxed volume is 3.2% larger."], "notes_on_the_results": {"notes": ["Relaxed ScF₃: space group Pm-3m, 4 atoms in the primitive cell, 16.66 Å³ per atom, 2.54 g/cm³", "Neighbours: Sc has 6 F at 2.03 Å [ScF₆ octahedron]. F has 2 Sc at 2.03 Å (180° apart).", "Formation energy: −4.356 eV per atom, from hcp Sc (space group P6_3/mmc, ferromagnetic in the lowest state that our search found in B3LYP, unlike the real metal) and F₂ molecules.", "Magnetism: no moments.", "r²SCAN had relaxed the crystal to 16.37 Å³ per atom.", "Band gap (B3LYP): 8.80 eV, indirect, from R to Γ. The least direct gap is 9.30 eV, at Γ. On this structure r²SCAN's gap is 6.88 eV, and its least direct gap is 7.40 eV."]}, "run_times": {"this_calculation": ["r²SCAN single point, 4 runs (4 atoms): from 1 s (54 k-points) to 4 s (128 k-points, spin-polarised) on 4 vCPUs, summing to 10 s.", "r²SCAN relaxation (4 atoms, 128 k-points, 4 steps): 4 s on 4 vCPUs (AMD EPYC).", "B3LYP relaxation (4 atoms, 54 k-points, 4 steps): 11 s on 16 vCPUs (Intel Xeon).", "r²SCAN single point with band energies, 2 runs (4 atoms, 128 k-points): 1 s (bands at 49 k-points) and 2 s (bands at 4 k-points) on 4 vCPUs.", "B3LYP single point with band energies (4 atoms, 5×5×5 k-mesh, bands at 1 k-point): 5 s on 16 vCPUs (AMD EPYC).", "Together these used 5.4 vCPU-minutes."]}}